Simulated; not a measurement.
{"formula": "Ca3PtAl3", "space_group": "C2/m", "property": "plasma frequency and Fermi velocity", "method": {"name": "r²SCAN", "program": "The DFT code and BoltzTraP2 26.3.1", "known_error": "In our tests on 28 metals, its plasma frequencies missed the measured ones by 13% in the median and were mostly too high, most of all in the magnets Fe and FeSn, at 1.7 and 2.6 times the measured."}, "notes": ["BoltzTraP2 interpolated the bands from 11102 irreducible k-points. The sums over the Fermi surface are at 300 K, without spin–orbit coupling. The plasma frequency is Drude's, unscreened. All electrons are taken to have one mean free path λ, which isn't calculated. Correlations that make electrons heavier are left out."], "values": {"plasma_frequency_eV": 3.54, "rms_fermi_velocity_1e5_m_per_s": 4.62, "resistivity_times_mean_free_path_1e-16_ohm_m2": 19.9, "lowest_plasma_frequency_eV": 2.19, "highest_plasma_frequency_eV": 5.16, "resistivity_times_mean_free_path_along_best_axis_1e-16_ohm_m2": 10.4, "resistivity_times_mean_free_path_along_worst_axis_1e-16_ohm_m2": 41.0}, "structure": {"cell": {"a": 11.484, "b": 4.139, "c": 15.406, "beta": 108.44}, "sites": [["Ca", "4i", 0.0094, 0, 0.3865], ["Ca", "4i", 0.1162, 0, 0.9213], ["Ca", "4i", 0.2489, 0, 0.2369], ["Pt", "4i", 0.2743, 0, 0.6187], ["Al", "4i", 0.3147, 0, 0.4637], ["Al", "4i", 0.4023, 0, 0.9223], ["Al", "4i", 0.46, 0, 0.7637]], "relaxed_in": "r²SCAN", "starting_structure": "a calculated one from the Alexandria database"}, "ground_state": {"method": "r²SCAN", "program": "dft", "energy_above_hull_meV_per_atom": 65, "magnetic_order": "none"}, "notes_on_the_results": {"notes": ["The plasma frequency is 5.16 eV along b, 2.51 at 9° from [101] and 2.19 at 8° from [10−1], with a root mean square of 3.54. On their own k-mesh, these sums have 0.56 states per eV and atom at the Fermi level.", "The resistivity times λ is 10.4 × 10⁻¹⁶ Ω m² along b, 33.1 at 20° from [101] and 41.0 at 2° from [10−1], with a harmonic mean of 19.9."]}, "run_times": {"this_property": ["r²SCAN single point with band energies, 21 runs (14 atoms, 144 k-points): from 12 s (bands at 64 k-points) to 70 s (bands at 1,388 k-points) on 16 vCPUs, summing to 14 min.", "BoltzTraP2, band interpolation and Boltzmann transport, 4 runs (14 atoms, 10 bands): from 3 s (64 irreducible k-points) to 14 s (1,594 irreducible k-points) on 4 vCPUs (AMD EPYC), summing to 26 s.", "BoltzTraP2, band interpolation and Boltzmann transport, 2 runs (14 atoms, 10 bands): 38 s (3,727 irreducible k-points) and 6.0 min (11,102 irreducible k-points) on 32 vCPUs (AMD EPYC).", "Together these used 7.4 vCPU-hours."]}}